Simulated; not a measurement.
{"series": "Added H atoms in amorphous In–Zn oxide (In:Zn = 1:2)", "what_changes": "the site", "about": "These values are gathered from the members' own records, and the series may have further members that aren't given here. A pair of members is compared in the methods that have both. The methods disagree on it if two put it in opposite orders, each by more than any stated margin, and it's otherwise too close to tell if one is within that margin. Signs are counted likewise. A percentage is null where the mean size is within the margin. Agreement between methods doesn't show that they're right.", "quantities": [{"quantity": "the level (+1/−1) from the conduction edge, in eV"}, {"quantity": "the level (+1/−1) from the conduction edge once each charge has made the most downhill of its lowest few hops, if any, in eV"}, {"quantity": "the formation energy at charge +1, in eV"}, {"quantity": "the formation energy at charge −1, in eV"}, {"quantity": "the level (+1/−1) from the conduction edge with H⁻ alone at −1, in eV"}, {"quantity": "the formation energy at charge −1 with H⁻ alone, in eV"}, {"quantity": "the energy at charge −1 of the hydroxyl beside trapped electrons, over H⁻'s, in eV", "methods_and_checks": ["Plane-wave PAW DFT, in periodic amorphous cells of about 72 metal atoms that a learned potential quenched and r²SCAN relaxed. r²SCAN found the structures, and the hybrids are single points there. DD-PBE0 has 1/ε∞ of exact exchange, and HISS is a double range-separated hybrid. \"HSE06, relaxed\" is no single point, but has each structure converged again in HSE06. At each charge DFT relaxed starting structures about the site, and for a full shell that stayed there a learned potential proposed more. The lowest form at the site was taken, which needn't be the lowest in the cell. Where hops were searched, it then settled, step by step, into any lower minimum that it reaches with its electrons kept, either over less than 0.2 eV or, if that minimum is no hop away, by a way no higher than its lowest hop. Values are for the settled form unless they say otherwise. H was searched throughout one sphere, of radius 3.5 Å about an O, so its forms lie at different places. At +1 it's a hydroxyl. At −1 it was searched as H⁻ on metal, and separately as a hydroxyl beside two electrons that metals trap within 4.2 Å of the H, and a level takes the lower of those in each method unless it says otherwise. That second search mostly began by drawing two metals together as the O between them made way. It had no learned potential, hops or settling, so how fast its form arises is unknown, and charge 0 wasn't started from it. A formation energy has the Fermi level at the conduction edge, counts O from ½O₂ and H from ½H₂ at rest, and has Kumagai and Oba's correction for a charge's images. A level (q/q′) is the Fermi level at which those charges tie. Levels are counted from the same method's conduction edge in the perfect cell, with its atoms at rest, so a negative one is in the gap and a positive one in the band. A site that has no such form, as one that traps nothing, has no value. From each method's conduction edge, 29 levels lay on average 0.57 eV higher in r²SCAN than in the RPA with G₀W₀'s edge, and 0.40 higher in HSE06 (19 and 14% of G₀W₀'s gap). DD-PBE0's and HISS's differed from the RPA's by 2 and 5% of it (root mean squares), though their gaps are 17% wider. In a larger sample r²SCAN's offset from the RPA was about 60% greater in Ga₂O₃ than in In-rich films, and HSE06's 35% (from seven and eight levels), so both probably understate a fall in levels with Ga. Shallow forms may ionise in a larger cell, and are commonest in films with little Ga. We found no measured thermodynamic level or formation energy of this defect in an amorphous film, so those and their trends with composition are unchecked. r²SCAN and HSE06 make H a shallow donor in crystalline ZnO, In₂O₃ and β-Ga₂O₃, as H or muonium is observed to be, while DD-PBE0 and HISS put its (+1/−1) level 0.3 eV under β-Ga₂O₃'s conduction edge. In dense amorphous InGaZnO₄ each method makes the lowest H⁺ stabler than the lowest H⁻ up to the conduction edge, in all eight cells, and in HSE06 no neutral atom was stable at any of 58 sites, as measured carriers and muons imply. A hydroxyl beside two trapped electrons, which was searched after that check, is stabler than the cell's lowest H⁺ at the edge in one of them in DD-PBE0 and HISS, and in none in r²SCAN or HSE06. With no bar set, H⁻'s filled level there (at the 50 or so sites where it stood out from the valence band) was on average 27% shallower in HSE06 than a measured state that grows with H but may be OH's, and 3 to 6% deeper in HISS and DD-PBE0. Five of hydrogen's harmonic wavenumbers in crystalline ZnO and In₂O₃ were 5.3% from measured ones in r²SCAN (root mean square, with the stretches' anharmonicity taken out), which just misses our bar of 5%. HSE06's gap of amorphous InGaZnO₄ is 21% under measured ones, and DD-PBE0's and HISS's are 8 to 9% over."], "members": [{"member": "cell 1, site 131", "note": "Its trapped form is shallow in r²SCAN.", "r²SCAN": 0.11, "HSE06": 0.08, "DD-PBE0": 0.08, "HISS": 0.14, "HSE06, relaxed": 0.1}, {"member": "cell 1, site 143", "note": "Its trapped form is shallow in r²SCAN.", "r²SCAN": 0.21, "HSE06": 0.14, "DD-PBE0": 0.15, "HISS": 0.38, "HSE06, relaxed": 0.13}, {"member": "cell 1, site 154", "note": "Its trapped form is shallow in r²SCAN.", "r²SCAN": -0.65, "HSE06": -0.75, "DD-PBE0": -0.74, "HISS": -0.54, "HSE06, relaxed": -0.76}, {"member": "cell 1, site 98", "r²SCAN": -0.26, "HSE06": -0.21, "DD-PBE0": -0.22, "HISS": 0.04, "HSE06, relaxed": -0.21}, {"member": "cell 2, site 115", "r²SCAN": -1.12, "HSE06": -1.2, "HISS": -1.08}, {"member": "cell 2, site 138", "r²SCAN": -0.75, "HSE06": -0.9, "DD-PBE0": -0.9, "HISS": -0.84}, {"member": "cell 2, site 94", "r²SCAN": -0.57, "HSE06": -0.6, "DD-PBE0": -0.61, "HISS": -0.55, "HSE06, relaxed": -0.6}, {"member": "cell 2, site 96", "r²SCAN": -0.72, "HSE06": -0.76, "DD-PBE0": -0.76, "HISS": -0.51, "HSE06, relaxed": -0.76}, {"member": "cell 3, site 136", "note": "Its trapped form is shallow in r²SCAN.", "r²SCAN": -0.35, "HSE06": -0.34, "DD-PBE0": -0.34, "HISS": -0.21, "HSE06, relaxed": -0.34}, {"member": "cell 3, site 138", "note": "Its trapped form is shallow in r²SCAN.", "r²SCAN": -0.7, "HSE06": -0.78, "DD-PBE0": -0.76, "HISS": -0.55, "HSE06, relaxed": -0.78}, {"member": "cell 3, site 80", "note": "Its trapped form is shallow in r²SCAN.", "r²SCAN": 0.02, "HSE06": 0.04, "DD-PBE0": 0.06, "HISS": 0.54, "HSE06, relaxed": 0.04}, {"member": "cell 3, site 97", "note": "Its trapped form is shallow in r²SCAN.", "r²SCAN": -0.66, "HSE06": -0.87, "DD-PBE0": -0.87, "HISS": -0.95, "HSE06, relaxed": -0.88}, {"member": "cell 4, site 102", "note": "Its trapped form is shallow in r²SCAN.", "r²SCAN": 0.04, "HSE06": 0.16, "DD-PBE0": 0.16, "HISS": 0.45, "HSE06, relaxed": 0.16}, {"member": "cell 4, site 141", "note": "Its trapped form is shallow in r²SCAN.", "r²SCAN": 0.28, "HSE06": 0.22, "DD-PBE0": 0.23, "HISS": 0.45, "HSE06, relaxed": 0.19}, {"member": "cell 4, site 146", "note": "Its trapped form is shallow in r²SCAN.", "r²SCAN": -0.08, "HSE06": -0.02, "DD-PBE0": -0.01, "HISS": 0.3, "HSE06, relaxed": -0.03}, {"member": "cell 4, site 88", "note": "Its trapped form is shallow in r²SCAN.", "r²SCAN": -0.52, "HSE06": -0.44, "DD-PBE0": -0.42, "HISS": -0.06}, {"member": "cell 5, site 111", "note": "Its trapped form is shallow in r²SCAN.", "r²SCAN": -0.45, "HSE06": -0.51, "DD-PBE0": -0.49, "HISS": -0.41, "HSE06, relaxed": -0.52}, {"member": "cell 5, site 127", "note": "Its trapped form is shallow in r²SCAN.", "r²SCAN": -0.26, "HSE06": -0.54, "DD-PBE0": -0.53, "HISS": -0.67, "HSE06, relaxed": -0.55}, {"member": "cell 5, site 74", "note": "Its trapped form is shallow in r²SCAN.", "r²SCAN": -0.84, "HSE06": -0.83, "DD-PBE0": -0.78, "HISS": -0.5}, {"member": "cell 5, site 81", "note": "Its trapped form is shallow in r²SCAN.", "r²SCAN": -1.47, "HSE06": -1.6, "DD-PBE0": -1.59, "HISS": -1.76, "HSE06, relaxed": -1.62}, {"member": "cell 6, site 117", "note": "Its trapped form is shallow in r²SCAN.", "r²SCAN": 0.12, "HSE06": 0.01, "DD-PBE0": 0.02, "HISS": 0.12, "HSE06, relaxed": -0.02}, {"member": "cell 6, site 130", "HSE06": 0.14, "DD-PBE0": 0.14, "HISS": 0.15, "HSE06, relaxed": 0.16}, {"member": "cell 6, site 135", "note": "Its trapped form is shallow in r²SCAN.", "r²SCAN": -0.47, "HSE06": -0.4, "DD-PBE0": -0.37, "HISS": -0.15, "HSE06, relaxed": -0.44}, {"member": "cell 6, site 146", "r²SCAN": -0.33, "HSE06": -0.42, "DD-PBE0": -0.41, "HSE06, relaxed": -0.43}, {"member": "cell 7, site 103", "note": "Its trapped form is shallow in r²SCAN.", "r²SCAN": -0.6, "HSE06": -0.63, "DD-PBE0": -0.61, "HSE06, relaxed": -0.63}, {"member": "cell 7, site 108", "note": "Its defect led to a lower form of the cell. Its trapped form is shallow in r²SCAN.", "r²SCAN": 0.14, "HSE06": 0.05, "DD-PBE0": 0.06, "HSE06, relaxed": 0.03}, {"member": "cell 7, site 140", "note": "Its trapped form is shallow in r²SCAN.", "r²SCAN": 0.2, "HSE06": -0.01, "DD-PBE0": 0.01, "HISS": 0.18, "HSE06, relaxed": -0.03}, {"member": "cell 7, site 91", "note": "Its trapped form is shallow in r²SCAN.", "r²SCAN": -0.58, "HSE06": -0.66, "DD-PBE0": -0.65, "HISS": -0.28}]}, {"quantity": "the barrier of the lowest hop found at charge +1 (the proton moves to another O), in eV"}, {"quantity": "the barrier of the lowest hop found at charge −1 (H moves among the metals), in eV"}, {"quantity": "the barrier of the lowest hop found at charge −1 (from H on metal to a hydroxyl), in eV"}]}